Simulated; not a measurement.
{"formula": "Bi2Te2Se", "space_group": "R-3m", "property": "point defect", "of": {"defect": "F on Te's site"}, "method": {"name": "HSE06 supercell at one k-point, with the atoms held where r²SCAN+rVV10 left them after a search in PBEsol, and corrected for its size", "program": "VASP 6.6.1, with our DFT code for the band gap and the permittivities, and pydefect 0.10.1 for the correction", "known_error": "Twenty donors' levels were 0.13 eV from measured ones on average, but the eight deeper than 0.1 eV were 0.3 off and the worst 1.2."}, "notes": ["Charges from +1 to −1 were calculated, in a supercell of 50 atoms whose images lie 11.4 Å apart. There, at one mean-value k-point, away from Γ, VASP relaxed eight defect structures with PBEsol, and then, with r²SCAN+rVV10, the best at each charge that the defect held. A relaxation stops, often at its first step in the second functional, once it is predicted to gain under 4 meV more in the first or 8 meV in the second, and that gain is counted. One that runs out of steps may have up to 50 meV left. The size correction (after Kumagai and Oba) uses a static permittivity of 18 to 83 by axis.", "A DX centre isn't ruled out, since the search has missed that deep state of charge −1 in other such donors. Only the nearest neighbours are listed, so longer bonds may be left out.", "A shallow level's depth isn't the hybrid's own, since the model takes its mass and permittivity from the study in r²SCAN.", "The remaining notes are on the crystal's structure and ground state.", "The ground state's two gaps alone don't show whether spin–orbit coupling has inverted the bands.", "Without spin–orbit coupling, the gap in r²SCAN+rVV10 of a compound of Pb, Bi or Po can be far wider than the real one, as it is in PbTe and Bi₂Te₃.", "With spin–orbit coupling a gap in r²SCAN+rVV10 is usually too narrow, unless the bands are inverted, so it needn't be nearer the real one than the gap without."], "caution": "Some of these results are doubtful; see the notes after them.", "structure": {"cell": {"a": 4.303, "c": 30.935}, "sites": [["Bi", "6c", 0, 0, 0.3931], ["Te", "6c", 0, 0, 0.2168], ["Se", "3a", 0, 0, 0]], "relaxed_in": "r²SCAN+rVV10", "starting_structure": "a calculated one from the Materials Project"}, "values": {"host_band_gap_eV": 0.71, "stable_charges": [1, 0], "transition_levels": [{"charges": "+1/0", "above_valence_band_eV": 0.71, "below_conduction_band_eV": 0.0, "kind": "shallow donor"}]}, "ground_state": {"method": "r²SCAN+rVV10", "program": "our DFT code", "energy_above_hull_meV_per_atom": 0, "magnetic_order": "none"}, "notes_on_the_results": {"notes": ["VASP then ran HSE06 on two of the defect's structures and on the perfect cell, with the atoms held. Those are the states that were stable in r²SCAN or might become so, and the hybrid hasn't tested any other charge. The valence-band top is the perfect cell's highest level, moved by r²SCAN's step from its k-point to the true top, and the gap of 0.7 eV is HSE06's by our DFT code. These values leave out spin–orbit coupling, which narrows the ground state's gap by 0.31 eV.", "As the Fermi level rises through the gap, the defect's charge goes from +1 to 0. (+1/0) is shallow: no deeper state of its electron was found, and a hydrogen-like model with a calculated band mass of 0.14 free-electron masses binds it by under 0.01 eV. No negative state was found to be stable in the gap.", "Counting from the valence-band top, the study from r²SCAN+rVV10's energies, in the same gap, has (+1/0) shallow, under 0.01 eV from the conduction-band bottom by a hydrogen-like model.", "At a charge of +1, it has 3 Bi at 2.53 to 2.57 Å, where Te had 3 Bi at 3.04 Å, and lies 1.2 Å off the site.", "In HSE06 some of the charge is in a band at a charge of 0, so that state is left out.", "These further numbers aren't settled. A state at a charge of 0 isn't counted, since some of the charge is in a band. If it is counted, then by HSE06's own states, at +1 and 0, (+1/0) lies 0.26 eV inside the conduction band. The energy of so spread an electron depends on the cell. At its one k-point, the perfect crystal's lowest empty level lies 0.48 eV above the conduction-band bottom, and the electron gains up to 0.08 eV by exchange with itself."]}, "run_times": {"this_property": ["Our DFT code, r²SCAN single point, 2 runs (5 atoms): 3 s (64 k-points) and 4 s (338 k-points) on 4 vCPUs (AMD EPYC).", "Our DFT code, r²SCAN single point with band energies, 3 runs (5 atoms): from 6 s (147 k-points, bands at 3 k-points) to 7 s (147 k-points, bands at 88 k-points) on 4 vCPUs (AMD EPYC), summing to 19 s.", "Our DFT code, HSE06 single point with band energies (5 atoms, 100 k-points, bands at 4 k-points): 6.5 min on 16 vCPUs (AMD EPYC).", "Our DFT code, r²SCAN DFPT Γ-point phonons, permittivity and Born charges with their ground state (5 atoms, 338 k-points, further k-points of its own for the field's response): 79 s on 16 vCPUs (AMD EPYC).", "pydefect, finite-size charge corrections, 8 runs: 2 to 4 s each on 4 vCPUs, summing to 26 s.", "Its runs, timed or not, include those on the perfect crystal, and the semilocal search for the defect's structures."]}}